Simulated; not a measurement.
{"formula": "HgZr2I4", "space_group": "C2/m", "property": "electric field gradients and quadrupole couplings", "method": {"name": "r²SCAN+rVV10", "program": "dft", "known_error": "These runs use's own PAW data, which differ from the ground state's."}, "notes": ["The gradients are for atoms at rest. Vzz is the tensor's principal value of largest size. A coupling is the size of eQVzz/h, for the isotope's tabulated quadrupole moment Q (Stone, IAEA, INDC(NDS)-0833, 2021). A site's number counts its element's sites in the structure's order.", "Spin–orbit coupling is left out, which can move the gradients at and beside Hg and I. In our tests it moved some heavy elements' by next to nothing, and Bi's in Bi₂Se₃ by over half.", "We haven't compared a gradient at Hg with measurement, so the known error doesn't cover it."], "caution": "The crystal's structure or ground state is in some doubt; see the notes after the results.", "structure": {"cell": {"a": 19.229, "b": 3.74, "c": 6.851, "beta": 91.06}, "sites": [["Hg", "2a", 0, 0, 0], ["Zr", "4i", 0.2532, 0, 0.3136], ["I", "4i", 0.1344, 0, 0.5725], ["I", "4i", 0.334, 0, 0.9247]], "relaxed_in": "r²SCAN+rVV10", "starting_structure": "a calculated one from the Alexandria database"}, "values": {"sites": {"Hg": {"Vzz_1e21_V_per_m2": 4.49, "asymmetry": 0.16, "Vzz_axis": "at 87° to its shortest bond (to I)", "isotope": "201Hg", "quadrupole_coupling_size_MHz": 42.0, "highest_NQR_line_MHz": 21.1}, "Zr": {"Vzz_1e21_V_per_m2": -2.37, "asymmetry": 0.19, "isotope": "91Zr", "quadrupole_coupling_size_MHz": 10.1, "highest_NQR_line_MHz": 3.0}, "I1": {"Vzz_1e21_V_per_m2": 10.8, "asymmetry": 0.07, "isotope": "127I", "quadrupole_coupling_size_MHz": 180, "highest_NQR_line_MHz": 53.9}, "I2": {"Vzz_1e21_V_per_m2": 11.9, "asymmetry": 0.29, "isotope": "127I", "quadrupole_coupling_size_MHz": 197, "highest_NQR_line_MHz": 58.3}}}, "ground_state": {"method": "r²SCAN+rVV10", "program": "dft", "energy_above_hull_meV_per_atom": 75, "magnetic_order": "none"}, "notes_on_the_results": {"notes": ["The remaining notes are on the crystal's structure and ground state.", "The crystal's relaxation moved far from the starting structure.", "The crystal's strongest bonds, judged by their lengths, formed layers before its relaxation, and now form a three-dimensional network.", "In r²SCAN+rVV10, a gap as narrow as this crystal's is often half the real one, or less."]}, "run_times": {"this_property": ["r²SCAN+rVV10 single point with electric field gradients (7 atoms, 160 k-points): 21 s on 4 vCPUs (Intel Xeon)."]}}